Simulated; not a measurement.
{"series": "Ar in place of Pt at the dislocations of Pt", "what_changes": "the dislocation", "about": "These values are gathered from the members' own records, and the series may have further members that aren't given here. A pair of members is compared in the methods that have both. The methods disagree on it if two put it in opposite orders, each by more than any stated margin, and it's otherwise too close to tell if one is within that margin. Signs are counted likewise. A percentage is null where the mean size is within the margin. Agreement between methods doesn't show that they're right.", "quantities": [{"quantity": "the binding energy at the best place found, in eV (positive for attraction)", "methods_and_checks": ["Plane-wave PAW DFT, on periodic arrays of dislocations 1 to 4 nm apart. PBEsol relaxed the structures, or RPBE those of Fe, Co and Ni, and the other methods are single points. This kind of calculation narrowly missed its check against measurements. r²SCAN gave 9 of 13 bindings within a factor of 1.5 (median error 18%), while H in Al, N in Fe, O in Ta and Ag in Al were 36 to 70% too weak. Differences between like cases had 13 of 16 signs right, but a median error of 53%, where 50% was allowed. That covers only the hosts Al, Fe, Ni, Cu, Ag, Ta and W."], "members": [{"member": "1/2⟨110⟩ edge dislocation", "r²SCAN": 2.0}, {"member": "1/2⟨110⟩ 60° dislocation"}]}]}